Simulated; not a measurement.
{"series": "added O (1/8 for each (1×1) cell), on bare (100) faces of the class: group IV", "what_changes": "the material, and with it the slab's cell and thickness", "about": "These values are gathered from the members' own records, and the series may have further members that aren't given here. A pair of members is compared in the methods that have both. The methods disagree on it if two put it in opposite orders, each by more than any stated margin, and it's otherwise too close to tell if one is within that margin. Signs are counted likewise. A percentage is null where the mean size is within the margin. Agreement between methods doesn't show that they're right.", "quantities": [{"quantity": "the mean energy of 1/2 O₂(g) → O(surface), in eV", "methods_and_checks": ["r²SCAN+rVV10, on the lowest structures that a search on learned potentials and DFT's relaxations found. A mean or a change counts from the starting surface. RPBE, rev-vdW-DF2 and HSE06 are single points on the r²SCAN+rVV10 structures and lattice, and of those only rev-vdW-DF2 has dispersion. The cell keeps the untreated lattice, so a modified layer can be strained. Energies have no zero-point, thermal or spin–orbit terms, and none is a barrier. Against measurements, r²SCAN+rVV10 overbound atoms on metals by a mean 12% of their bonds (28% for halogens), where RPBE erred by 5%, and its shifts of levels were off by 38%. Both missed our marks. No binding energy was checked on a semiconductor."], "members": [{"member": "bare Ge(100), with buckled dimers (p(2×2)), at 0.8 per nm²", "note": "Back bonds broken in the cell: 1. Added atoms that lie beneath a neighbour: 0.", "r²SCAN+rVV10": -2.5, "RPBE": -2.07, "rev-vdW-DF2": -2.45, "HSE06": -2.27}, {"member": "bare Si₀.₅Ge₀.₅(100), with buckled dimers (p(2×2)), at 0.8 per nm²", "note": "Back bonds broken in the cell: 1. Added atoms that lie beneath a neighbour: 0.", "r²SCAN+rVV10": -3.84, "RPBE": -3.21, "rev-vdW-DF2": -3.67, "HSE06": -3.66}], "agreement": {"margin": 0.03, "all methods": {"on_each_member's_sign": {"agree": 2, "disagree": 0}, "on_each_pair's_order": {"agree": 1, "disagree": 0}}, "RPBE against r²SCAN+rVV10": {"on_each_member's_sign": {"agree": 2, "disagree": 0}, "on_each_pair's_order": {"agree": 1, "disagree": 0}, "mean_difference": 0.53, "mean_absolute_difference_as_percent_of_the_mean_size": 16.7, "mean_absolute_difference_in_changes_between_members_as_percent_of_their_mean_size": 14.9}, "rev-vdW-DF2 against r²SCAN+rVV10": {"on_each_member's_sign": {"agree": 2, "disagree": 0}, "on_each_pair's_order": {"agree": 1, "disagree": 0}, "mean_difference": 0.11, "mean_absolute_difference_as_percent_of_the_mean_size": 3.5, "mean_absolute_difference_in_changes_between_members_as_percent_of_their_mean_size": 9.0}, "HSE06 against r²SCAN+rVV10": {"on_each_member's_sign": {"agree": 2, "disagree": 0}, "on_each_pair's_order": {"agree": 1, "disagree": 0}, "mean_difference": 0.205, "mean_absolute_difference_as_percent_of_the_mean_size": 6.5, "mean_absolute_difference_in_changes_between_members_as_percent_of_their_mean_size": 3.7}}}, {"quantity": "the rise of the vacuum level over the slab's inside, in eV", "methods_and_checks": ["r²SCAN+rVV10, on the lowest structures that a search on learned potentials and DFT's relaxations found. A mean or a change counts from the starting surface. RPBE, rev-vdW-DF2 and HSE06 are single points on the r²SCAN+rVV10 structures and lattice, and of those only rev-vdW-DF2 has dispersion. The cell keeps the untreated lattice, so a modified layer can be strained. Energies have no zero-point, thermal or spin–orbit terms, and none is a barrier. Against measurements, r²SCAN+rVV10 overbound atoms on metals by a mean 12% of their bonds (28% for halogens), where RPBE erred by 5%, and its shifts of levels were off by 38%. Both missed our marks. No binding energy was checked on a semiconductor. A rebuilt layer's shift of levels depends on the structure that its search ended in, which all the methods share. In 76 such layers a second search moved it by a mean 22% (0.24 eV) in r²SCAN+rVV10, and by up to 2 eV, with a change of sign. It moved 78 plain overlayers' shifts by a mean 4%, and seven of those by 0.05 to 0.5 eV."], "members": [{"member": "bare Ge(100), with buckled dimers (p(2×2)), at 0.8 per nm²", "r²SCAN+rVV10": 0.05, "RPBE": 0.05, "rev-vdW-DF2": 0.05, "HSE06": 0.06}, {"member": "bare Si₀.₅Ge₀.₅(100), with buckled dimers (p(2×2)), at 0.8 per nm²", "r²SCAN+rVV10": 0.01, "RPBE": 0.01, "rev-vdW-DF2": 0.01, "HSE06": 0.01}], "agreement": {"margin": 0.03, "all methods": {"on_each_member's_sign": {"agree": 1, "disagree": 0, "too_close_to_tell": 1}, "on_each_pair's_order": {"agree": 1, "disagree": 0}}, "RPBE against r²SCAN+rVV10": {"on_each_member's_sign": {"agree": 1, "disagree": 0, "too_close_to_tell": 1}, "on_each_pair's_order": {"agree": 1, "disagree": 0}, "mean_difference": 0.0, "mean_absolute_difference_as_percent_of_the_mean_size": 0.0, "mean_absolute_difference_in_changes_between_members_as_percent_of_their_mean_size": 0.0}, "rev-vdW-DF2 against r²SCAN+rVV10": {"on_each_member's_sign": {"agree": 1, "disagree": 0, "too_close_to_tell": 1}, "on_each_pair's_order": {"agree": 1, "disagree": 0}, "mean_difference": 0.0, "mean_absolute_difference_as_percent_of_the_mean_size": 0.0, "mean_absolute_difference_in_changes_between_members_as_percent_of_their_mean_size": 0.0}, "HSE06 against r²SCAN+rVV10": {"on_each_member's_sign": {"agree": 1, "disagree": 0, "too_close_to_tell": 1}, "on_each_pair's_order": {"agree": 1, "disagree": 0}, "mean_difference": 0.005, "mean_absolute_difference_as_percent_of_the_mean_size": 16.7, "mean_absolute_difference_in_changes_between_members_as_percent_of_their_mean_size": 25.0}}}]}